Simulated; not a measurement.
{"formula": "YMgPd4", "space_group": "F-43m", "property": "Bader charges", "method": {"name": "r²SCAN, with Bader's analysis of the density", "program": "our DFT code", "known_error": "In our tests on over 100 crystals, our DFT code's and VASP's mean charges of an element differed by 0.01 e in the median, and by about 0.3 e at most, in perchlorates, where our DFT code's match a calculation with all the electrons."}, "notes": ["A Bader charge is not an oxidation state: in a salt it's usually smaller, and in an alloy it also counts how the atoms share the space.", "Our own script averages the atoms' charges, and gives any maximum of the density on a bond between two like atoms of a non-metal or metalloid to those atoms.", "Electrons between the atoms, as in an electride, count as an atom's unless the density has a maximum there."], "structure": {"cell": {"a": 7.522}, "sites": [["Y", "4a", 0, 0, 0], ["Mg", "4c", 0.25, 0.25, 0.25], ["Pd", "16e", 0.6244, 0.6244, 0.6244]], "relaxed_in": "r²SCAN", "starting_structure": "a calculated one from the Alexandria database"}, "values": {"mean_charges_e": {"Y": 1.73, "Mg": 1.5, "Pd": -0.81}, "mean_basin_volumes_Å3": {"Y": 15.4, "Mg": 7.3, "Pd": 20.9}}, "ground_state": {"method": "r²SCAN", "program": "our DFT code", "energy_above_hull_meV_per_atom": 129, "magnetic_order": "none"}, "repeats": [{"of": "Bader's analysis", "report": ["The program critic2 divided VASP's r²SCAN density of our DFT code's structure among the atoms by Bader's method.", "Bader charges, in e, as each element's mean: Y +1.73, Mg +1.46 and Pd −0.80."]}], "run_times": {"this_property": ["Our DFT code, r²SCAN single point with Bader charges (6 atoms, 1,024 k-points): 15 s on 4 vCPUs (Intel Xeon)."]}}